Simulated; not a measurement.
{"formula": "C22H12Cl2", "space_group": "P2_1/c", "property": "electric field gradients and quadrupole couplings", "method": {"name": "r²SCAN+rVV10", "program": "dft", "known_error": "In our tests on 74 crystals, 83 quadrupole couplings of various elements lay typically 10% from the measured ones, and within 25% four times in five, though small ones can be far off."}, "notes": ["The gradients are for atoms at rest. Vzz is the tensor's principal value of largest size. A coupling is the size of eQVzz/h, for the isotope's tabulated quadrupole moment Q (Stone, IAEA, INDC(NDS)-0833, 2021). A site's number counts its element's sites in the structure's order.", "Our tests had no ²H. Where water or a CH₃, NH₃ or NH₄ group turns, a measured coupling is an average, and can be far smaller."], "caution": "Some of these results are doubtful; see the notes after them.", "values": {"sites": {"C1": {"Vzz_1e21_V_per_m2": 2.49, "asymmetry": 0.22}, "C2": {"Vzz_1e21_V_per_m2": 2.14, "asymmetry": 0.43}, "C3": {"Vzz_1e21_V_per_m2": 2.91, "asymmetry": 0.19}, "C4": {"Vzz_1e21_V_per_m2": 3.28, "asymmetry": 0.89}, "C5": {"Vzz_1e21_V_per_m2": 2.73, "asymmetry": 0.39}, "C6": {"Vzz_1e21_V_per_m2": 2.16, "asymmetry": 0.45}, "C7": {"Vzz_1e21_V_per_m2": 2.88, "asymmetry": 0.27}, "C8": {"Vzz_1e21_V_per_m2": 2.59, "asymmetry": 0.2}, "C9": {"Vzz_1e21_V_per_m2": 2.92, "asymmetry": 0.2}, "C10": {"Vzz_1e21_V_per_m2": 3.04, "asymmetry": 0.24}, "C11": {"Vzz_1e21_V_per_m2": 2.74, "asymmetry": 0.37}, "H1": {"Vzz_1e21_V_per_m2": 2.85, "asymmetry": 0.08, "isotope": "2H", "quadrupole_coupling_size_MHz": 0.197, "highest_NQR_line_MHz": 0.151}, "H2": {"Vzz_1e21_V_per_m2": 2.88, "asymmetry": 0.08, "isotope": "2H", "quadrupole_coupling_size_MHz": 0.199, "highest_NQR_line_MHz": 0.153}, "H3": {"Vzz_1e21_V_per_m2": 2.88, "asymmetry": 0.06, "isotope": "2H", "quadrupole_coupling_size_MHz": 0.199, "highest_NQR_line_MHz": 0.153}, "H4": {"Vzz_1e21_V_per_m2": 2.86, "asymmetry": 0.08, "isotope": "2H", "quadrupole_coupling_size_MHz": 0.198, "highest_NQR_line_MHz": 0.152}, "H5": {"Vzz_1e21_V_per_m2": 2.86, "asymmetry": 0.07, "isotope": "2H", "quadrupole_coupling_size_MHz": 0.198, "highest_NQR_line_MHz": 0.152}, "H6": {"Vzz_1e21_V_per_m2": 2.85, "asymmetry": 0.06, "isotope": "2H", "quadrupole_coupling_size_MHz": 0.197, "highest_NQR_line_MHz": 0.151}, "Cl": {"Vzz_1e21_V_per_m2": 34.3, "asymmetry": 0.18, "Vzz_axis": "towards a neighbouring C", "isotope": "35Cl", "quadrupole_coupling_size_MHz": 67.8, "highest_NQR_line_MHz": 34.1}}}, "structure": {"cell": {"a": 8.613, "b": 4.978, "c": 17.168, "beta": 97.62}, "sites": [["C", "4e", -0.0003, 0.0893, 0.1146], ["C", "4e", 0.0026, 0.7056, 0.9418], ["C", "4e", 0.1332, 0.5599, 0.6387], ["C", "4e", 0.1354, 0.5488, 0.9658], ["C", "4e", 0.1358, 0.7327, 0.1961], ["C", "4e", 0.139, 0.1537, 0.5228], ["C", "4e", 0.2692, 0.5892, 0.2185], ["C", "4e", 0.273, 0.1922, 0.0476], ["C", "4e", 0.2742, 0.5059, 0.6043], ["C", "4e", 0.4083, 0.643, 0.1847], ["C", "4e", 0.4106, 0.6606, 0.6295], ["H", "4e", 0.0289, 0.6906, 0.2211], ["H", "4e", 0.1065, 0.5469, 0.3603], ["H", "4e", 0.2707, 0.0699, 0.7618], ["H", "4e", 0.3792, 0.2309, 0.022], ["H", "4e", 0.4837, 0.1195, 0.8966], ["H", "4e", 0.5125, 0.5256, 0.2036], ["Cl", "4e", 0.3026, 0.6043, 0.9219]], "relaxed_in": "r²SCAN+rVV10", "starting_structure": "a measured one from the Crystallography Open Database"}, "ground_state": {"method": "r²SCAN+rVV10", "program": "dft", "energy_above_hull_meV_per_atom": 174, "magnetic_order": "none"}, "notes_on_the_results": {"notes": ["By Löwdin's projections, Cl's p orbital along the axis of Vzz holds 1.28 electrons, and the two across it 1.93 each on average. These counts move charge from anions to cations, so they compare only between sites with like neighbours, and to about 0.03 electron. In our tests such counts followed large changes of a gradient, but not always those of about 10%.", "Where the asymmetry is near 1, Vzz's sign and axis say little.", "The remaining notes are on the crystal's structure and ground state.", "In our tests on crystals of molecules, so narrow a gap in r²SCAN+rVV10 was typically 25 to 40% narrower than HSE06's, which may itself be too narrow."]}, "run_times": {"this_property": ["r²SCAN+rVV10 single point with electric field gradients (72 atoms, 60 k-points): 26 s on 16 vCPUs (AMD EPYC).", "r²SCAN+rVV10 single point (72 atoms, 60 k-points): 58 s on 16 vCPUs (Intel Xeon).", "Together these used 22 vCPU-minutes."]}}